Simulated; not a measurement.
{"step": "CCN* → CN* + C*", "face": "TaSi₂(10-12)", "about": "Part of a survey of atoms and small clusters of C, B, Si and P, some with N or O, which a precursor or co-reactant might leave in the thermal atomic layer deposition of TaSi2 on itself. The slab was cut from the crystal at rev-vdW-DF2's lattice (a = 4.800, c = 6.586 Å), and is 7.6 Å thick, with its lowest 52% of atoms held and Si outermost. In rev-vdW-DF2 it had the lowest surface energy of 24 endings of 6 low-index faces that aren't polar, each in its smallest cell, at chemical potentials midway between those of the film's equilibria with its two neighbouring solids. In rev-vdW-DF2's tests of this slab with Cl, CO and an adatom, a finer k-mesh than the energies' moved an energy of adsorption by up to 0.009 eV (0.6%), a wider cell (where the site was the same) by 0.01 eV (0.7%), and more held layers by 0.06 eV (3.8%), where the percentages are of those energies' mean size.", "method": "Plane-wave PAW DFT in our DFT code. rev-vdW-DF2 made the structures and vibrations, from starts that learned potentials proposed, and r²SCAN+rVV10, optB88-vdW and RPBE are single points on those structures. optB88-vdW is close kin to rev-vdW-DF2, so their agreement shows little, and RPBE has no dispersion, so it binds large fragments too weakly. A star marks what is adsorbed. Each fragment is alone in its cell on a clean face, where a film that grows is crowded and rough. Energies are electronic, with no zero-point energy unless they say so. The slab is Ta27Si60, with its lowest 45 atoms held, in a cell of 1.53 nm² by 22.5 Å, with a dipole correction. Its k-mesh is 2×2 shifted for structures and 3×3 shifted for energies, which are extrapolated from a Gaussian smearing of 0.2 eV. Each energy had a search for lower electronic states. rev-vdW-DF2's also tested for a magnet, and the other methods have spin only where it found one. Wavenumbers are with the slab held still, so by the reduced mass the stretch of a bond to one of its atoms is too low, by up to about half where that atom is much the lighter. Reactants and products are each at their lowest found, and apart, from runs that aren't among those timed here. Atoms count as bonded within 1.22 times the sum of their covalent radii plus 0.1 Å, and hollows of different stacking aren't told apart.", "search": "The learned potential PET-MAD began 18 scans and 40 guesses with the bonds half made, and refined the lowest, which it also tried at 24 other places. Another learned potential climbed from 32 copies of the lowest tops. DFT tried 3 of the lowest paths, and a lower one may exist. Moves between sites and conformers are taken to be faster than the step. One calculator jumped between all these structures, which is the likely cause of any warning on its trajectory's energy.", "known_errors": ["Against 15 barriers of small molecules on Ru, Rh, Ir and NiAl, derived from measurements (three are those of functionals that match molecular beams, one of them RPBE), the mean absolute error was 0.41 eV (46% of the mean size) in rev-vdW-DF2, 0.50 (55%) in r²SCAN+rVV10, 0.35 (39%) in optB88-vdW and 0.16 (18%) in RPBE. On average rev-vdW-DF2 put the 7 from the gas 0.56 eV (77%) too low, the 5 splittings on the surface 0.29 eV (31%) too low and the 3 recombinations 0.28 eV (22%) too high. In rev-vdW-DF2, 29 differences between them of over 0.2 eV (0.87 on average) were 58% off, and 86% had the right sign. So rev-vdW-DF2 missed our pass mark (0.2 eV and 25%, with differences under 50% off and 85% right in sign). RPBE met it. Trends between faces are barely tested. No measured case had a halogen, a precursor or a large ligand, or was on Mo or a silicide.", "No measured case had B, Si, P, a bare cluster or a C–C scission, and the error in an energy of formation grows with each atom.", "A random 162 steps were searched again on PET-MAD alone, about three times as hard and from another seed. In rev-vdW-DF2 its top was over 0.1 eV lower (about 14% of a typical barrier) in 24, and that much higher in 11. Only 10 of the lower ones were converged saddles that lead to the products, and those were at most 0.5 eV lower.", "As a test of the program alone, VASP made r²SCAN+rVV10 single points on the same structures for 1099 steps of smaller fragments without spin. Its barriers differed from our DFT code's by a mean 0.004 eV (0.6% of their mean size), and by at most 0.03."], "outcome": "The top is a saddle that was converged on DFT's forces, with a negative curvature along its mode. DFT relaxations from its two sides gave the structures before and after it. Those could stop at 0.05 eV/Å, so either may be a shelf and no true minimum.", "top_above_the_reactants_eV": {"rev-vdW-DF2": 1.32, "r²SCAN+rVV10": 1.53, "optB88-vdW": 1.35, "RPBE": 1.37, "range": "0.21 eV, 15% of their mean size (0.21 eV without RPBE)"}, "reaction_energy_eV": {"rev-vdW-DF2": 0.68, "r²SCAN+rVV10": 0.78, "optB88-vdW": 0.61, "RPBE": 0.75, "range": "0.17 eV, 24% of their mean size (0.17 eV without RPBE)", "signs": "agree"}, "rates": {"about": "By transition-state theory, at kT/h over the highest in free energy of the top and the two sides, with no tunnelling, diffusion or count of equivalent paths. Where two fragments meet, a constant is per site, and is to be multiplied by both coverages. The adsorbate's atoms vibrate harmonically on a rigid slab, with imaginary modes and those under 50 cm⁻¹ raised to that, which understates the entropy of what is loosely bound.", "°C": [200, 300, 400], "forward": {"rev-vdW-DF2_zero_point_change_to_the_top_eV": -0.07, "rev-vdW-DF2_prefactor_over_the_top_at_300_°C_per_s": "5.7e+12", "log10_rate_constant_per_s": {"rev-vdW-DF2": [-0.6, 1.7, 3.4], "r²SCAN+rVV10": [-2.9, -0.1, 1.8], "optB88-vdW": [-0.9, 1.5, 3.2], "RPBE": [-1.2, 1.3, 3.0], "range": [2.3, 1.8, 1.6], "range_without_RPBE": [2.3, 1.8, 1.6]}}, "backward": {"rev-vdW-DF2_zero_point_change_to_the_top_eV": -0.02, "rev-vdW-DF2_prefactor_over_the_top_at_300_°C_per_s": "5.5e+12", "log10_rate_constant_per_s": {"rev-vdW-DF2": [6.2, 7.3, 8.2], "r²SCAN+rVV10": [4.9, 6.3, 7.3], "optB88-vdW": [5.1, 6.5, 7.4], "RPBE": [6.3, 7.4, 8.3], "range": [1.4, 1.1, 1.0], "range_without_RPBE": [1.3, 1.0, 0.9]}}}, "in_rev-vdW-DF2": {"apart": {"CCN*": "C to 1 Si and 2 Ta; C to 1 Ta; N to 1 Si and 1 Ta", "C*": "C to 1 Si and 2 Ta", "CN*": "C to 2 Ta; N to 1 Si and 1 Ta"}, "along_the_path": {"before": {"eV_against_the_top_on_the_structures_mesh": -0.68, "parting_C1–C2_Å": 1.39, "bonded": "C to 1 Si and 2 Ta; C to 2 Ta; N to 1 Si and 1 Ta"}, "top": {"eV_against_the_top_on_the_structures_mesh": 0.0, "parting_C1–C2_Å": 1.96, "bonded": "C to 1 Si and 2 Ta; C to 2 Ta; N to 1 Si and 1 Ta"}, "after": {"eV_against_the_top_on_the_structures_mesh": -0.19, "parting_C1–C2_Å": 2.5, "bonded": "C to 1 Si and 2 Ta; C to 2 Ta; N to 1 Si and 1 Ta"}}, "at_the_top": {"bonds_to_the_slab_Å": {"C1–Si(s)": [1.82], "C1–Ta(s)": [2.1, 2.21], "C2–Ta(s)": [2.08, 2.44], "N3–Si(s)": [1.85], "N3–Ta(s)": [2.33]}, "own_bonds_Å": {"C2–N3": 1.27}, "bader_charge_e": -2.76, "bader_charges_e": {"C1": -1.46, "C2": 0.26, "N3": -1.56}, "work_function_eV": {"clean": 4.94, "with_it": 4.92}, "d_band_centre_of_the_bonded_atoms_when_clean_eV": 0.6, "largest_move_of_a_slab_atom_Å": 1.1, "wavenumbers_cm-1": "334i 280 318 381 404 484 534 767 1433", "structure_Å": "C1 0.00 0.00 -0.22; C2 1.54 -1.03 0.40; N3 1.56 -2.19 0.92; Ta(s) -1.05 1.47 -1.51; Ta(s) 1.87 0.36 -1.10; Si(s) -1.51 -1.01 -0.02; Ta(s) 3.19 -2.42 -0.73; Si(s) 0.76 -3.59 0.01"}}, "notes_on_the_results": {"doubts": ["CCN* moves an atom of the slab by 0.92 Å, so it doesn't simply lie on the face as that was cut.", "C* moves an atom of the slab by 0.83 Å, so it doesn't simply lie on the face as that was cut.", "CN* moves an atom of the slab by 1.36 Å, so it doesn't simply lie on the face as that was cut.", "The top moves an atom of the slab by 1.1 Å, so it doesn't simply lie on the face as that was cut."]}, "run_times": ["a search for a fragment's poses with the learned potential PET-MAD (90 atoms): 634 s on 16 vCPUs (Intel Xeon).", "a search for a step's saddles with the learned potential PET-MAD (90 atoms): 1,481 s on 16 vCPUs (AMD EPYC).", "rev-vdW-DF2 search for a saddle and its ends in our DFT code, with the learned potential PET-MAD choosing the steps, 2 runs (90 atoms): 672 to 1,112 s each on 16 vCPUs (AMD EPYC, Intel Xeon).", "rev-vdW-DF2 relaxation of a slab in our DFT code (87 atoms): 36 s on 16 vCPUs (AMD EPYC).", "rev-vdW-DF2 single point on a slab in our DFT code, with a search for lower electronic states, 3 runs (87 to 90 atoms): 24 to 288 s each on 16 vCPUs (AMD EPYC).", "r²SCAN+rVV10 single point on a slab in our DFT code, with a search for lower electronic states, 2 runs (87 to 90 atoms): 109 to 161 s each on 16 vCPUs (AMD EPYC).", "optB88-vdW single point on a slab in our DFT code, with a search for lower electronic states, 2 runs (87 to 90 atoms): 45 to 88 s each on 16 vCPUs (AMD EPYC).", "RPBE single point on a slab in our DFT code, with a search for lower electronic states, 2 runs (87 to 90 atoms): 39 to 53 s each on 16 vCPUs (AMD EPYC).", "searches for saddles and their ends with a learned potential, and not DFT (90 atoms): 21 s on one shared H100.", "rev-vdW-DF2 force constants of an adsorbate by finite differences in our DFT code (90 atoms): 331 s on 16 vCPUs (AMD EPYC)."]}